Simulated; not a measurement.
{"subject": "Segregation of Mg in place of Ni to the Σ3 (111)[1-10] symmetric tilt boundary of NiAl (CsCl type)", "series": ["Guests in place of Ni at the Σ3 (111)[1-10] symmetric tilt boundary of NiAl (CsCl type), in which the guest changes", "Mg in place of Ni at the grain boundaries of NiAl (CsCl type), in which the boundary changes"], "method": "Plane-wave PAW r²SCAN, at a cutoff of 480 eV, with no spin–orbit coupling, zero-point energy or entropy. The periodic cell has 128 sites and one guest for every 0.57 nm² of the boundary, 8.1 Å from its images. Its size is fixed, and its second boundary, whose atoms are held, is 13.6 Å away. The learned potential PET-MAD proposed forms at the boundary from 20 starts. r²SCAN relaxed 2 of those forms, mostly the likeliest to be lowest. The perfect crystal, in a cell of 128 sites, was searched likewise. Throughout, the perfect crystal included, the guest replaces one Ni atom. It may prefer another sort of site, which isn't compared here. A guest beside a vacancy wasn't tried, and a large one may lie lower there. Relaxations ran to 0.015 eV/Å, looser than the program's default, on 6 k-points with a Gaussian smearing of 0.25 eV. Each energy is a single point on 35 k-points, at a smearing of 0.15 eV, with a search for lower electronic states, extrapolated to no smearing. In those the program solves a few k-points and interpolates to the rest, which isn't its default, and the search's trials take a coarser mesh. The other cells' meshes are about as dense. The other methods are such single points on r²SCAN's lowest structures, scaled to their own volume of NiAl: PBEsol (360 eV, lengths × 0.9993) and RPBE (360 eV, lengths × 1.0186). Neighbours are an element's atoms up to 1.25 times as far as its nearest. A segregation energy is a form's energy less that of the guest's lowest form in the perfect crystal, so a negative one means that the boundary binds it. Whether the guest would dissolve or precipitate isn't tested.", "known_errors": "In our tests on 6 cases in conducting compounds, twice the area moved the lowest segregation energy by 0.03 eV on average (3% of the mean size, and at most 0.05 eV), and the change in the work of separation by 0.02 eV on average (2% of the mean size, and at most 0.03 eV). Harder searches on other potentials found a form over 0.05 eV lower, in the bulk or at the boundary, in 1 of 20 random cases, and on the faces in 1 of 20. The wider cells were of NiAl, RuAl and TiN, the searches were in those, ZrN and TaN, and neither had a silicide or an antisite.", "lab_check": "Too few measurements could be compared to pass or fail our segregation energies in conducting compounds. Against the only one, a loosely measured free energy in NiAl, r²SCAN bound the guest too strongly, by 438% of the measured size.", "clean_boundary": {"method": "r²SCAN", "crystal": "CsCl type", "sigma": 3, "disorientation_deg": 60.0, "energy_J_m2": 0.834, "excess_volume_A": 0.34, "work_of_separation_J_m2": 3.69, "roomiest_hole_radius_A": 1.94, "roomiest_hole_radius_in_the_bulk_A": 1.6, "repeat_in_coincidence_cells": 1, "found_by": "A search of 665 trials on interatomic potentials, ranked by the learned PET-MAD, varied the grains' slide, the boundary's number of atoms and its repeat, at the crystal's composition. r²SCAN relaxed the lowest candidates, and this is the lowest of those that ended soundly, or the simplest that ties with it."}, "in_the_perfect_crystal": [{"form": "in place of Ni", "r²SCAN": {"site_without_the_guest": {"neighbours": "8 Al at a mean 2.48 Å and 6 Ni at a mean 2.86 Å", "Voronoi_volume_A3": 11.7}, "guest_to_neighbours_A": {"Al": [2.61, 2.61, 2.61, 2.61, 2.61, 2.61, 2.61, 2.61], "Ni": [2.83, 2.83, 2.83, 2.83, 2.83, 2.83]}, "guest_Voronoi_volume_A3": 13.0, "largest_move_of_the_host_A": 0.13, "guest_Bader_charge_e": 1.56}}], "at_the_boundary": [{"form": "in place of Ni, 2.6 Å from the plane", "such_places_per_nm2": 14.08, "r²SCAN": {"site_without_the_guest": {"neighbours": "8 Al at a mean 2.51 Å and 6 Ni at a mean 2.81 Å", "Voronoi_volume_A3": 11.9}, "guest_to_neighbours_A": {"Al": [2.6, 2.6, 2.6, 2.65, 2.65, 2.65, 2.65, 2.7], "Ni": [2.71, 2.71, 2.71, 2.87, 2.87, 2.87]}, "guest_Voronoi_volume_A3": 13.0, "largest_move_of_the_host_A": 0.16, "guest_Bader_charge_e": 1.57, "segregation_energy_eV": -0.32}}, {"form": "in place of Ni, 1.2 Å from the plane", "such_places_per_nm2": 14.08, "r²SCAN": {"site_without_the_guest": {"neighbours": "7 Al at a mean 2.49 Å and 4 Ni at a mean 2.63 Å", "Voronoi_volume_A3": 11.8}, "guest_to_neighbours_A": {"Ni": [2.3, 2.74, 2.74, 2.74], "Al": [2.62, 2.62, 2.62, 2.62, 2.77, 2.77, 2.77]}, "guest_Voronoi_volume_A3": 13.9, "largest_move_of_the_host_A": 0.23, "guest_Bader_charge_e": 1.51, "segregation_energy_eV": -0.24}}], "lowest_form": {"segregation_energy_eV": {"r²SCAN": -0.32, "PBEsol": -0.33, "RPBE": -0.33}, "agreement": "The methods agree on the sign. In r²SCAN, PBEsol and RPBE the boundary binds the guest. They span 0.01 eV, or 3% of the largest."}, "cohesion": {"method": "The cell is parted at the weakest cut that was found for the clean boundary (others may be as weak) by 13 Å of vacuum, with a dipole correction, and relaxed. The change in the work of separation is the guest's energy on the faces less that in its lowest form at the boundary (Rice and Wang's measure), so a positive one strengthens it and a negative one embrittles it. This is ideal brittle parting, with no plasticity, and it matters only as far as the guest gathers there. r²SCAN relaxed 5 of the potential's forms on the faces.", "lab_check": "Too few measurements could be compared to pass or fail our changes to cohesion in conducting compounds. r²SCAN had the right sign for 0 of 2 guests that mechanical tests find to strengthen NiAl's boundaries, or for 2 of 2 with the guest left where the cut finds it. No other compound was checked.", "doubts": ["Some of these results are doubtful; see the notes after them."], "with_the_guest_in_its_lowest_form_on_or_just_under_either_face": {"form": "1.1 Å beyond the outermost plane of a face that ends in Ni, with one Ni site left empty 2.7 Å away", "r²SCAN": {"site_without_the_guest": {"neighbours": "4 Al at a mean 2.36 Å and 3 Ni at a mean 2.69 Å"}, "guest_off_that_site_A": 2.66, "guest_to_neighbours_A": {"Ni": [2.56, 2.57, 2.57], "Al": [2.83, 2.94, 2.94]}, "largest_move_of_the_host_A": 0.14, "guest_Bader_charge_e": 1.31, "change_in_work_function_eV": -0.81, "segregation_energy_eV": -2.74}, "change_in_work_of_separation_eV_per_guest": {"r²SCAN": -2.42, "PBEsol": -2.46, "RPBE": -1.98}, "at_this_coverage": {"r²SCAN": {"J_m2": -0.68, "percent_of_the_clean_work": -18.5}}, "agreement": "The methods agree on the sign. In r²SCAN, PBEsol and RPBE it lowers the work of separation of the boundary. They span 0.48 eV, or 20% of the largest."}, "with_the_guest_left_where_that_cut_finds_it": {"form": "1.1 Å beyond the outermost plane of a face that ends in Al, with one Ni site left empty on the other face", "r²SCAN": {"site_without_the_guest": {"neighbours": "7 Al at a mean 2.50 Å and 6 Ni at a mean 2.79 Å", "Voronoi_volume_A3": 13.1}, "guest_to_neighbours_A": {"Al": [2.74, 2.74, 2.74, 2.78], "Ni": [2.92, 2.92, 2.92]}, "largest_move_of_the_host_A": 0.18, "guest_Bader_charge_e": 1.4, "change_in_work_function_eV": -0.72, "segregation_energy_eV": -1.3}, "change_in_work_of_separation_eV_per_guest": {"r²SCAN": -0.98, "PBEsol": -0.93, "RPBE": -0.89}, "at_this_coverage": {"r²SCAN": {"J_m2": -0.28, "percent_of_the_clean_work": -7.5}}, "agreement": "The methods agree on the sign. In r²SCAN, PBEsol and RPBE it lowers the work of this parting, which isn't the easiest. They span 0.09 eV, or 9% of the largest."}, "notes_on_the_results": {"doubts": ["So its faces are metastable, and the value of a guest that disturbs them is unsure by up to about 0.7 eV."]}}, "structure": {"about": "The lowest form at the boundary, relaxed in r²SCAN, in Å, from the guest outwards. The boundary is normal to z.", "cell": [[8.1, 0.0, 0.0], [4.05, 7.015, 0.0], [0.0, 0.0, 27.127]], "atoms": "Mg 0.00 0.00 0.00; Al -2.10 -1.21 0.94; Al 0.00 2.43 0.94; Al 2.11 -1.21 0.94; Al 2.12 1.23 -0.99; Al 0.00 0.00 -2.65; Al -2.13 1.23 -0.99; Al 0.00 -2.46 -0.99; Al 0.00 0.00 2.70; Ni -2.01 1.16 1.38; Ni 0.00 -2.33 1.38; Ni 2.02 1.16 1.38; Ni 0.00 2.32 -1.68; Ni 2.01 -1.16 -1.68; Ni -2.02 -1.16 -1.68; Ni -2.04 -3.50 0.02; Ni -4.05 -0.01 0.02; Ni 2.03 1.17 -3.43; Ni -2.04 1.17 -3.43; Ni 0.00 -2.35 -3.43; Ni 0.00 -2.34 3.77; Ni -2.02 1.17 3.77; Ni 2.02 1.17 3.77; Al 4.05 2.34 0.78; Al -4.05 -2.34 -0.92; Al -4.05 -0.03 -2.55; Al -2.05 -3.50 -2.55; Al 0.00 2.34 -4.21; Al 2.02 -1.17 -4.21; Al -2.03 -1.17 -4.21; Al 2.06 3.49 2.62; Al 4.05 0.04 2.62; Ni -4.05 -2.34 1.46; Al -2.03 -1.17 4.38; Al 2.03 -1.17 4.37; Al 0.00 2.34 4.37; Ni 4.05 2.34 -1.86; Ni 0.00 0.00 -5.05; Ni 0.00 0.00 5.20; Ni -4.05 -2.34 -3.39; Ni -4.05 -2.34 3.78; Al 4.05 2.34 -4.27; Al 2.02 1.17 -5.89; Al -2.03 1.17 -5.89; Al -0.01 -2.34 -5.89; Al 4.05 2.34 4.36; Ni -4.05 -0.02 -5.02; Ni -2.04 -3.50 -5.02; Al 2.03 1.17 6.12; Al -2.03 1.17 6.12; Al 0.00 -2.34 6.12; Ni 2.03 3.51 5.18; Ni 4.05 0.00 5.18; Ni -6.06 -3.50 0.02; Ni 2.02 -1.17 -6.70; Ni -0.01 2.34 -6.70; Ni -2.03 -1.17 -6.70; Ni 2.02 -1.17 6.89; Ni 0.00 2.33 6.89; Ni -2.03 -1.17 6.89; Al -6.06 -3.50 -2.55; Al 6.04 3.49 2.62; Al -0.01 -0.01 -7.48; Al -4.06 -2.34 -5.88; Al -4.05 -2.34 6.12; Al 0.00 0.00 7.71; Ni 4.04 2.33 -6.73; Ni 4.05 2.34 6.89; Al 2.01 3.50 -7.47; Al 4.04 -0.01 -7.47; Ni -6.07 -3.50 -5.02; Al 4.05 0.00 7.71; Al 2.02 3.51 7.71; Ni 6.07 3.51 5.18; Ni 2.02 1.16 -8.42; Ni -2.04 1.16 -8.42; Ni -0.01 -2.35 -8.42; Ni 2.02 1.17 8.57; Ni -2.03 1.17 8.57; Ni 0.00 -2.34 8.57; Al -0.01 2.33 -9.23; Al 2.01 -1.18 -9.23; Al -2.04 -1.18 -9.23; Ni -4.06 -2.35 -8.41; Al 2.02 -1.17 9.37; Al 0.00 2.34 9.37; Al -2.03 -1.17 9.37; Ni -4.06 -2.34 8.57; Ni -0.01 -0.01 -9.81; Ni 0.00 0.00 10.18; Al 6.07 3.50 -7.47; Al 4.04 2.33 -9.23; Al 6.07 3.51 7.71; Al 4.05 2.34 9.37; Ni 2.01 3.50 -9.81; Ni 4.04 -0.01 -9.81; Ni 2.02 3.50 10.17; Ni 4.05 0.00 10.17; Al 2.01 1.16 -10.99; Al -2.04 1.16 -10.99; Al -0.01 -2.35 -10.99; Al 2.02 1.17 11.04; Al -2.03 1.17 11.03; Al -0.01 -2.34 11.03; Al -4.06 -2.35 -10.99; Al -4.06 -2.34 11.03; Ni 6.06 3.50 -9.81; Ni 2.02 -1.17 11.86; Ni -0.01 2.33 11.86; Ni -2.03 -1.17 11.86; Ni -0.01 -0.01 -12.17; Ni 6.07 3.50 10.17; Al -0.01 -0.01 12.62; Ni 4.04 2.33 11.86; Ni 2.01 3.50 -12.17; Ni 4.04 -0.01 -12.17; Al -0.01 2.33 -12.75; Al 2.01 -1.18 -12.75; Al -2.04 -1.18 -12.75; Al 2.02 3.50 12.62; Al 4.04 -0.01 12.62; Al 4.04 2.33 -12.75; Ni 2.01 1.16 13.56; Ni -2.04 1.16 13.56; Ni -0.01 -2.35 13.56; Ni 6.06 3.50 -12.17; Ni -4.06 -2.35 13.56; Al 6.07 3.50 12.62"}, "run_times": ["relaxations with the learned potential PET-MAD, which propose the guest's sites, 3 runs (128 atoms): 60 to 104 s each on 16 vCPUs (AMD EPYC, Intel Xeon).", "r²SCAN relaxation, 11 runs (128 atoms): 86 to 422 s each on 8 vCPUs (AMD EPYC, Intel Xeon).", "r²SCAN single point, with a search for lower electronic states, in the DFT code, 2 runs (128 atoms): 30 to 37 s each on one H200.", "PBEsol stresses of the perfect crystal, for its lattice, in the DFT code (2 atoms): 5 s on 16 vCPUs (AMD EPYC).", "PBEsol single point, with a search for lower electronic states, in the DFT code (128 atoms): 18 s on one H200.", "PBEsol single point, with a search for lower electronic states, in the DFT code, 5 runs (128 atoms): 56 to 489 s each on 16 vCPUs (AMD EPYC, Intel Xeon).", "RPBE stresses of the perfect crystal, for its lattice, in the DFT code (2 atoms): 7 s on 16 vCPUs (AMD EPYC).", "RPBE single point, with a search for lower electronic states, in the DFT code (128 atoms): 22 s on one H200.", "RPBE single point, with a search for lower electronic states, in the DFT code, 5 runs (128 atoms): 88 to 367 s each on 16 vCPUs (AMD EPYC).", "r²SCAN single point, with a search for lower electronic states, in the DFT code, 5 runs (128 atoms): 340 to 868 s each on 16 vCPUs (AMD EPYC, AMD EPYC 9755, Intel Xeon).", "r²SCAN relaxation, 3 runs (128 atoms): 10 to 13 s each on one H100.", "r²SCAN single point, with a search for lower electronic states, in the DFT code (128 atoms): 53 s on one H100.", "PBEsol single point, with a search for lower electronic states, in the DFT code (128 atoms): 22 s on one H100.", "RPBE single point, with a search for lower electronic states, in the DFT code (128 atoms): 24 s on one H100."]}